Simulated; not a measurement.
{"formula": "LiNbO2", "space_group": "P6_3/mmc", "property": "point defect", "of": {"defect": "O vacancy"}, "method": {"name": "HSE06 supercell at one k-point, with the atoms held where r²SCAN left them after a search in PBEsol, and corrected for its size, with a higher spin's energy counted from its closed shell's by a second code", "program": "VASP 6.6.1, with our DFT code for the band gap and the permittivities, our DFT code for the energy of a higher spin against its closed shell, and pydefect 0.10.1 for the correction", "known_error": "Seven anion vacancies' levels were 0.5 eV from measured ones on average. None of those checks against measurement had a state whose energy was counted from its closed shell's by a second code, as one is here."}, "notes": ["Charges from +2 to −2 were calculated, in a supercell of 96 atoms whose images lie 10.1 Å apart. There, at one mean-value k-point, away from Γ, VASP relaxed ten defect structures with PBEsol, and then, with r²SCAN, the best at each charge that the defect held. A relaxation stops, often at its first step in the second functional, once it is predicted to gain under 4 meV more in the first or 8 meV in the second, and that gain is counted. One that runs out of steps may have up to 50 meV left. The size correction (after Kumagai and Oba) uses a static permittivity of 8.8 to 17.8 by axis.", "In such a compound of Nb, HSE06's gap may be too wide as well as too narrow, and the levels' depths err with it.", "The remaining notes are on the crystal's structure and ground state.", "The gap in r²SCAN is typically 20 to 30% too narrow, by our tests."], "caution": "Some of these results are doubtful; see the notes after them.", "structure": {"cell": {"a": 2.903, "c": 10.436}, "sites": [["Li", "2a", 0, 0, 0], ["Nb", "2c", "1/3", "2/3", 0.25], ["O", "4f", "1/3", "2/3", 0.6232]], "relaxed_in": "r²SCAN", "starting_structure": "a measured one from the Crystallography Open Database"}, "values": {"host_band_gap_eV": 2.4, "stable_charges": [0, -1, -2], "transition_levels": [{"charges": "0/-1", "above_valence_band_eV": 1.74, "below_conduction_band_eV": 0.67}, {"charges": "-1/-2", "above_valence_band_eV": 2.23, "below_conduction_band_eV": 0.17}]}, "ground_state": {"method": "r²SCAN", "program": "our DFT code", "energy_above_hull_meV_per_atom": 0, "magnetic_order": "none"}, "notes_on_the_results": {"notes": ["VASP then ran HSE06 on three of the defect's structures and on the perfect cell, with the atoms held. Those are the states that were stable in r²SCAN or might become so, and the hybrid hasn't tested any other charge. The valence-band top is the perfect cell's highest level, moved by r²SCAN's step from its k-point to the true top, and the gap of 2.4 eV is HSE06's by our DFT code.", "As the Fermi level rises through the gap, the defect's charge goes from 0 to −1, then −2. (0/−1) lies 1.74 eV above the valence-band top and 0.67 eV below the conduction-band bottom. (−1/−2) lies 2.23 eV above the valence-band top and 0.17 eV below the conduction-band bottom. No positive state was found to be stable in the gap.", "At a charge of 0, its 3 nearest Li (at first 2.11 Å away) move about 0.1 Å outwards, and its 3 nearest Nb (at first 2.14 Å away) move by under 0.05 Å on average. At a charge of −1, with one unpaired electron and 44% of the atoms' spin on one Nb, its 3 nearest Li (at first 2.11 Å away) move about 0.05 Å outwards, and its 3 nearest Nb (at first 2.14 Å away) move by under 0.05 Å on average. At a charge of −2, with two unpaired electrons and 72% of the atoms' spin on three Nb, its 3 nearest Li (at first 2.11 Å away) move by under 0.05 Å on average, and its 3 nearest Nb (at first 2.14 Å away) move by under 0.05 Å on average.", "Where a closed shell's last filled and first empty orbitals lay close in energy and were at least partly localised, our DFT code relaxed it in r²SCAN both without spin and as a triplet. For the charge of −2, where they lay 0.23 eV apart, the triplet was then relaxed in VASP too, and there it lies 0.02 eV lower than the closed shell, and so takes its place. So the spin at −2 is unsure in r²SCAN. Our DFT code then ran HSE06 on both spins, each held at its own structure in r²SCAN. The higher spin's energy is VASP's for the closed shell plus our DFT code's difference, and its atoms' spins are our DFT code's, by Hirshfeld's partition. In HSE06 the triplet at −2 is 0.08 eV lower than the closed shell, and takes its place. That is too near for HSE06 to settle the spin. No state with opposed spins and no net moment was sought.", "That near the conduction-band bottom, and at so high a charge, (−1/−2) may not lie in the gap at all, given the error of the correction for the cell's size.", "Each charge's spin was chosen in PBEsol, unless a triplet was run as above, and at a k-point that splits degenerate levels, so a higher one may be the true one."]}, "run_times": {"this_property": ["Our DFT code, r²SCAN single point (8 atoms, 192 k-points): 3 s on 4 vCPUs (Intel Xeon).", "Our DFT code, HSE06 single point with band energies (8 atoms, 192 k-points, bands at 2 k-points): 14 s on 16 vCPUs (AMD EPYC).", "Our DFT code, r²SCAN single point with band energies (8 atoms, 300 k-points, bands at 4 k-points): 3 s on 4 vCPUs (Intel Xeon).", "Our DFT code, r²SCAN DFPT Γ-point phonons, permittivity and Born charges with their ground state (8 atoms, 243 k-points, 400-point k-mesh for the field's response in a reduced basis): 27 s on 16 vCPUs (AMD EPYC).", "pydefect, finite-size charge corrections, 15 runs: 2 to 3 s each on 4 vCPUs, summing to 31 s.", "Our DFT code, r²SCAN relaxation of a supercell's atoms, to compare its spins, 2 runs (95 atoms, 1 k-point): 2.3 min (2 steps) and 10 min (spin-polarised, 4 steps) on 4 vCPUs (Intel Xeon).", "Our DFT code, HSE06 single point of a supercell, to compare its spins, 2 runs (95 atoms, 1 k-point): 8.1 min and 15 min (spin-polarised) on 4 vCPUs (Intel Xeon).", "Its runs, timed or not, include those on the perfect crystal, and the semilocal search for the defect's structures."]}}